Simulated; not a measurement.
{"formula": "Hf3Cu2Au", "space_group": "P4mm", "property": "Bader charges", "method": {"name": "r²SCAN, with Bader's analysis of the density", "program": "our DFT code", "known_error": "In our tests on over 100 crystals, our DFT code's and VASP's mean charges of an element differed by 0.01 e in the median, and by about 0.3 e at most, in perchlorates, where our DFT code's match a calculation with all the electrons."}, "notes": ["Sites are numbered by element in the order of the structure's list, and are given only where an element's atoms differ by 0.05 e or more.", "A Bader charge is not an oxidation state: in a salt it's usually smaller, and in an alloy it also counts how the atoms share the space.", "Our own script averages the atoms' charges, and gives any maximum of the density on a bond between two like atoms of a non-metal or metalloid to those atoms.", "Electrons between the atoms, as in an electride, count as an atom's unless the density has a maximum there.", "The values leave out spin–orbit coupling."], "caution": "The crystal's structure or ground state is in some doubt; see the notes after the results.", "structure": {"cell": {"a": 3.313, "c": 9.66}, "sites": [["Hf", "1a", 0, 0, 0], ["Hf", "1a", 0, 0, 0.3313], ["Hf", "1b", 0.5, 0.5, 0.5352], ["Cu", "1a", 0, 0, 0.6904], ["Cu", "1b", 0.5, 0.5, 0.1614], ["Au", "1b", 0.5, 0.5, 0.8361]], "relaxed_in": "r²SCAN", "starting_structure": "a calculated one from the Open Quantum Materials Database"}, "values": {"mean_charges_e": {"Hf": 1.07, "Cu": -0.86, "Au": -1.22}, "charges_of_unlike_sites_e": {"Hf1": 1.54, "Hf2": 0.79, "Hf3": 0.89, "Cu1": -0.52, "Cu2": -1.21}, "mean_basin_volumes_Å3": {"Hf": 16.5, "Cu": 16.9, "Au": 21.5}, "electrons_outside_the_atoms_per_formula_unit": 0.27}, "ground_state": {"method": "r²SCAN", "program": "our DFT code", "energy_above_hull_meV_per_atom": 72, "magnetic_order": "ferromagnetic", "kind_of_order_is_decided_in_this_method": false}, "notes_on_the_results": {"notes": ["The density has maxima away from the nuclei, whose 0.27 electrons per formula unit belong to no atom.", "The remaining notes are on the crystal's structure and ground state.", "The magnetic order is undecided, since a rougher run with opposed spins, which are slight within the atomic spheres, ended near or below parallel spins and wasn't followed up. DFT often gives a metal weak moments that the real one lacks, so this one's may not be real."]}, "run_times": {"this_property": ["Our DFT code, r²SCAN single point with Bader charges (6 atoms, 864 k-points, spin-polarised): 2.8 min on 4 vCPUs (AMD EPYC)."]}}